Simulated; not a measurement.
{"material": "amorphous Ta₀.₇Hf₀.₃O₂.₃₅ on 4H-SiC", "family": "amorphous insulators on GaN and silicon carbide", "design": {"channel": "4H-SiC", "host": "Ta", "guest": "Hf", "share": 0.3, "nitrogen": 0}, "what": "one cell of amorphous Ta₀.₇Hf₀.₃O₂.₃₅", "formula": "Hf9Ta20O68", "method": "Quenched from the melt with the learned potential PET-MAD, which also gave the vibrations, and relaxed with its cell in r²SCAN (our DFT code). The gap with vibrations is from one snapshot, so its difference from the gap at rest is noisy. A gap is at Γ. It passes over one filled level for every 20 anions, and up to as many empty ones that are spread over fewer than ten atoms. The optical permittivity is from r²SCAN in VASP.", "check_against_measurements": {"summary": "Barriers for holes were compared with 18 photoemission values from three groups, mostly of simple oxides on GaN. A change of insulator within one group's values was 0.63 eV off, against 1.03 eV for predicting no change, but among the metal oxides alone it was hardly better than predicting no change. Barriers for electrons failed the same check (1.6 eV off, no better than no change), and oxynitrides, the interface's own dipole and the other properties are unchecked.", "properties": {"barrier for holes": {"bar": "missed, with an error in a change of 0.63 eV, where 0.5 was allowed and predicting no change gives 1.03", "least_change_taken_as_resolved": "0.65 eV"}}, "failed": {"barrier for electrons": "an error in a change of 1.63 eV, against a bar of 0.50 and 1.60 for predicting no change"}}, "known_limit": "Against 12 measured cases on GaN and SiC, ten of this method's conduction edges were within about 0.8 eV, as often high as low. MgO's was about 3 eV too low, and that of an oxide of Al and Ti 1.5 eV too high. So a change in the barrier for electrons between insulators was no better than predicting none.", "caveats": ["By our own rule, a cell is partly crystallised if its cations' strongest Bragg peak is over half a perfect crystal's. Glassy ones have 0.15 to 0.4 of it, and some lie between.", "The hybrid's gaps of these glasses can miss those of real films by about 2 eV either way. Silica's is 9.9 eV against a measured 8.9 (Afanas'ev and Stesmans, 2000), and MgO's barriers on GaN are 2.3 eV for holes and 0.1 for electrons, against a measured 1.2 and 2.8 (Supardan and colleagues, 2019)."], "quench_ps": 13.8, "partly_crystallised": false, "density_g_cm3": 6.95, "optical_permittivity_zz": 3.676, "gap_ev": {"r2scan": 3.994, "hse06": 5.052, "dielectric_dependent_pbe0": 6.025, "dielectric_dependent_pbe0_with_vibrations": 5.959}, "cations": {"Hf": {"anions_around": 5.556, "median_bond_angstrom": 2.058}, "Ta": {"anions_around": 5.45, "median_bond_angstrom": 1.94}}, "largest_force_left_ev_angstrom": 0.052, "structure_from_learned_potential": {"lattice_angstrom": [[11.463, 0.0, 0.0], [0.0, 11.463, 0.0], [0.0, 0.0, 11.463]], "sites_fractional": [["O", 0.7196, 0.6805, 0.6453], ["O", 0.1119, 0.2219, 0.1535], ["O", 0.4503, 0.2325, 0.7755], ["O", 0.4839, 0.9172, 0.8945], ["Hf", 0.158, 0.5675, 0.3171], ["O", 0.7551, 0.0039, 0.9866], ["O", 0.2505, 0.5001, 0.1813], ["Hf", 0.9878, 0.325, 0.2511], ["Ta", 0.8935, 0.2662, 0.7395], ["O", 0.7994, 0.35, 0.2931], ["O", 0.4522, 0.4715, 0.377], ["Hf", 0.2731, 0.4595, 0.0185], ["O", 0.9588, 0.3323, 0.437], ["O", 0.6341, 0.4437, 0.0489], ["O", 0.6809, 0.0897, 0.3538], ["Hf", 0.9794, 0.6111, 0.9588], ["O", 0.5797, 0.2809, 0.2523], ["O", 0.6031, 0.5985, 0.8749], ["Ta", 0.7482, 0.1945, 0.2487], ["O", 0.5091, 0.5925, 0.1901], ["O", 0.4481, 0.0176, 0.4312], ["O", 0.2344, 0.8954, 0.4513], ["Ta", 0.5691, 0.956, 0.3439], ["O", 0.2315, 0.3417, 0.6561], ["Ta", 0.2473, 0.0228, 0.0078], ["Ta", 0.387, 0.3496, 0.6842], ["O", 0.1767, 0.0237, 0.6444], ["O", 0.1799, 0.0074, 0.2523], ["Hf", 0.77, 0.3534, 0.9913], ["O", 0.0967, 0.0657, 0.9929], ["O", 0.9384, 0.9211, 0.7346], ["O", 0.187, 0.3113, 0.9645], ["O", 0.9256, 0.3004, 0.0708], ["Hf", 0.0051, 0.0386, 0.6213], ["Ta", 0.6005, 0.602, 0.0547], ["Ta", 0.847, 0.7659, 0.7141], ["O", 0.7462, 0.847, 0.8113], ["O", 0.2748, 0.8553, 0.0158], ["Ta", 0.0855, 0.896, 0.3412], ["O", 0.9014, 0.1548, 0.2525], ["O", 0.3821, 0.2323, 0.2849], ["Ta", 0.0443, 0.2335, 0.9732], ["Ta", 0.8371, 0.7959, 0.1854], ["Ta", 0.4653, 0.6529, 0.3368], ["Ta", 0.4787, 0.0691, 0.7997], ["O", 0.7313, 0.6718, 0.1071], ["O", 0.9426, 0.7392, 0.0669], ["O", 0.4797, 0.4918, 0.6555], ["O", 0.7557, 0.2899, 0.8341], ["O", 0.6468, 0.3395, 0.4671], ["O", 0.4165, 0.336, 0.0596], ["O", 0.5832, 0.6538, 0.4506], ["O", 0.7044, 0.8967, 0.1867], ["O", 0.4897, 0.814, 0.298], ["O", 0.8415, 0.1175, 0.67], ["Ta", 0.2257, 0.1695, 0.2664], ["Hf", 0.1257, 0.3213, 0.5115], ["O", 0.8771, 0.7927, 0.5508], ["O", 0.5168, 0.1152, 0.9817], ["Ta", 0.2978, 0.0166, 0.5318], ["O", 0.4055, 0.6108, 0.9803], ["O", 0.9971, 0.3415, 0.846], ["O", 0.5367, 0.7823, 0.0456], ["O", 0.8378, 0.3775, 0.6278], ["O", 0.2291, 0.1471, 0.4482], ["O", 0.5291, 0.0364, 0.1886], ["O", 0.1503, 0.3035, 0.3358], ["O", 0.0295, 0.2196, 0.629], ["O", 0.9459, 0.6687, 0.7986], ["O", 0.1423, 0.5597, 0.9652], ["O", 0.9554, 0.9031, 0.2382], ["O", 0.0961, 0.7356, 0.3265], ["O", 0.0166, 0.4913, 0.2404], ["O", 0.8033, 0.5535, 0.4602], ["O", 0.0092, 0.9763, 0.4624], ["O", 0.3649, 0.4483, 0.837], ["Ta", 0.7398, 0.7188, 0.4803], ["Ta", 0.4967, 0.3252, 0.3946], ["O", 0.3946, 0.7233, 0.7861], ["O", 0.322, 0.1239, 0.1151], ["O", 0.6928, 0.2111, 0.092], ["Ta", 0.4039, 0.7798, 0.9466], ["O", 0.4123, 0.0117, 0.6619], ["Ta", 0.4648, 0.5741, 0.7973], ["Ta", 0.8037, 0.3979, 0.4679], ["O", 0.8185, 0.7219, 0.3248], ["Hf", 0.8013, 0.0158, 0.8215], ["O", 0.6663, 0.8679, 0.4467], ["O", 0.3108, 0.6551, 0.3703], ["O", 0.3064, 0.0627, 0.8705], ["O", 0.6349, 0.0586, 0.7723], ["Hf", 0.6053, 0.9591, 0.0453], ["O", 0.8549, 0.4999, 0.9725], ["O", 0.9386, 0.1384, 0.8667], ["O", 0.4237, 0.2769, 0.5372], ["Ta", 0.4864, 0.2099, 0.1217], ["O", 0.1472, 0.4854, 0.4698]]}, "structure_after_r2scan": {"lattice_angstrom": [[11.438, -0.103, -0.044], [-0.103, 11.468, -0.118], [-0.044, -0.118, 11.501]], "sites_fractional": [["O", 0.7271, 0.6813, 0.6381], ["O", 0.1098, 0.2167, 0.1551], ["O", 0.4489, 0.2281, 0.7768], ["O", 0.4829, 0.9131, 0.8947], ["Hf", 0.1599, 0.5676, 0.3203], ["O", 0.7521, 0.9953, 0.9858], ["O", 0.2517, 0.5006, 0.1835], ["Hf", 0.9883, 0.3212, 0.2527], ["Ta", 0.89, 0.2663, 0.7394], ["O", 0.7997, 0.3483, 0.2937], ["O", 0.451, 0.4711, 0.3787], ["Hf", 0.2738, 0.4618, 0.0209], ["O", 0.9586, 0.331, 0.4371], ["O", 0.6359, 0.4492, 0.0421], ["O", 0.6822, 0.0958, 0.3624], ["Hf", 0.9839, 0.6149, 0.9573], ["O", 0.58, 0.2829, 0.2546], ["O", 0.5979, 0.6051, 0.8717], ["Ta", 0.7438, 0.1934, 0.248], ["O", 0.5102, 0.5911, 0.1896], ["O", 0.4521, 0.0155, 0.4349], ["O", 0.2348, 0.8937, 0.4507], ["Ta", 0.5737, 0.9575, 0.347], ["O", 0.2317, 0.3382, 0.6553], ["Ta", 0.2399, 0.0203, 0.0096], ["Ta", 0.3869, 0.3443, 0.6852], ["O", 0.1761, 0.0277, 0.6417], ["O", 0.1808, 0.0023, 0.2467], ["Hf", 0.7713, 0.3563, 0.9913], ["O", 0.091, 0.0652, 0.9862], ["O", 0.9421, 0.9237, 0.7339], ["O", 0.1858, 0.3126, 0.9701], ["O", 0.9258, 0.3018, 0.0729], ["Hf", 0.0044, 0.0405, 0.6185], ["Ta", 0.5945, 0.6046, 0.0504], ["Ta", 0.8558, 0.7659, 0.7106], ["O", 0.7498, 0.8426, 0.8048], ["O", 0.2675, 0.8534, 0.0141], ["Ta", 0.087, 0.8948, 0.3395], ["O", 0.8964, 0.153, 0.2486], ["O", 0.3819, 0.233, 0.2848], ["Ta", 0.042, 0.2331, 0.9755], ["Ta", 0.8354, 0.7992, 0.1807], ["Ta", 0.4678, 0.6521, 0.3367], ["Ta", 0.476, 0.0665, 0.8037], ["O", 0.7275, 0.6817, 0.0941], ["O", 0.9444, 0.7434, 0.0646], ["O", 0.4745, 0.4895, 0.6558], ["O", 0.7535, 0.2999, 0.8314], ["O", 0.6477, 0.347, 0.4689], ["O", 0.4178, 0.3365, 0.0623], ["O", 0.5891, 0.6533, 0.4469], ["O", 0.7043, 0.9015, 0.1903], ["O", 0.4936, 0.8131, 0.3001], ["O", 0.839, 0.115, 0.6724], ["Ta", 0.2258, 0.1665, 0.2675], ["Hf", 0.124, 0.3244, 0.5116], ["O", 0.8871, 0.7921, 0.5468], ["O", 0.5136, 0.1116, 0.9849], ["Ta", 0.2991, 0.0162, 0.532], ["O", 0.4061, 0.6097, 0.9808], ["O", 0.9991, 0.3381, 0.8464], ["O", 0.5284, 0.785, 0.0503], ["O", 0.8408, 0.378, 0.6272], ["O", 0.2323, 0.1414, 0.4437], ["O", 0.5333, 0.0405, 0.1936], ["O", 0.1511, 0.2999, 0.3391], ["O", 0.026, 0.2199, 0.6271], ["O", 0.9515, 0.6694, 0.7971], ["O", 0.1466, 0.5633, 0.9673], ["O", 0.9564, 0.9044, 0.238], ["O", 0.0969, 0.7343, 0.3235], ["O", 0.0196, 0.4868, 0.2436], ["O", 0.8144, 0.5564, 0.458], ["O", 0.0116, 0.9786, 0.4592], ["O", 0.3644, 0.4434, 0.8377], ["Ta", 0.7466, 0.7209, 0.4752], ["Ta", 0.4974, 0.3265, 0.3964], ["O", 0.3821, 0.7196, 0.7886], ["O", 0.3209, 0.1218, 0.1161], ["O", 0.69, 0.2155, 0.0902], ["Ta", 0.3975, 0.7807, 0.9468], ["O", 0.4107, 0.0063, 0.6649], ["Ta", 0.4578, 0.5745, 0.7969], ["Ta", 0.8068, 0.4011, 0.4682], ["O", 0.8165, 0.7208, 0.3157], ["Hf", 0.7989, 0.012, 0.8217], ["O", 0.6733, 0.8698, 0.4464], ["O", 0.3141, 0.6552, 0.3747], ["O", 0.305, 0.0573, 0.8753], ["O", 0.6329, 0.0582, 0.7776], ["Hf", 0.6021, 0.9586, 0.0491], ["O", 0.8626, 0.5005, 0.9761], ["O", 0.9271, 0.1417, 0.8715], ["O", 0.4251, 0.2736, 0.537], ["Ta", 0.4849, 0.2109, 0.123], ["O", 0.1469, 0.4869, 0.4725]]}, "run_times": ["r²SCAN and HSE06 on the channel's crystal in our DFT code (8 atoms): 8 s on 16 vCPUs (Intel Xeon).", "melt, quench and vibrations of the glass with PET-MAD, 6 runs (97 atoms): 1,628 to 2,008 s each on 4 vCPUs (AMD EPYC).", "r²SCAN relaxation of the glass in our DFT code, 6 runs (97 atoms): 129 to 604 s each on 16 vCPUs (AMD EPYC, Intel Xeon).", "levels of the glass in our DFT code, once with HSE06 and twice with dielectric-dependent PBE0, 6 runs (97 atoms): 219 to 440 s each on 16 vCPUs (AMD EPYC, Intel Xeon).", "melt and quench of the insulator on the channel with PET-MAD, 10 runs (267 atoms): 796 to 1,703 s each on 16 vCPUs (AMD EPYC, Intel Xeon).", "r²SCAN relaxation of the stack in our DFT code, 10 runs (363 atoms): 276 to 622 s each on 16 vCPUs (AMD EPYC, Intel Xeon)."]}